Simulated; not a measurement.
{"title": "A matched pair for the selective deposition of HfO₂: HfCl₄, with BuSH as the inhibitor, on Cu(111) and on aminated cristobalite", "precursor": "HfCl₄ [hafnium tetrachloride]", "inhibitor": "BuSH [butanethiol]", "co-reactant": "H₂O [water]", "series": ["Selective deposition: HfCl₄ [hafnium tetrachloride], after BuSH [butanethiol], on two surfaces. The first is bare Cu(111), and the second is each member in turn"], "method": "Plane-wave PAW DFT, on periodic slabs. Learned potentials quenched any glass and proposed the poses and paths, and r²SCAN+rVV10 refined the lowest, so it gives the structures, bond lengths and charges. The other functionals' energies are single points on those structures, with hybrids only where the slab has a gap. A lower pose or path may exist, and only a few sorts of first reaction were searched. On a layer those were up to three sorts at what is left of the surface, and one attack on the inhibitor.", "known_errors": "Such calculations failed our test of whether they predict a measured selectivity. A kinetic rule, which we fixed beforehand, turned their energies into a call of growth on one surface, on the other, or with no selectivity. It was right for 22 of 50 published cases (44%), where always saying “no selectivity” is right for 25. Of the 25 selective cases it got 6 and had 3 backwards, and it called 9 of the other 25 selective. Where all the functionals agreed it was right for 19 of 38. On 24 further cases it got 11, as does that same guess. This tests the slabs, the energies and that rule together, and says nothing of any one energy's accuracy. The simpler comparisons of rates that are given here weren't tested themselves, and neither they nor the methods' agreement should be read as a forecast of whether or where a film grows. Each surface is one small, ideal patch, which is taken to stay as it is. A rate is that of the most reactive site that was found, however scarce, so a face with few such sites can seem as reactive as one with many. Steps, grain boundaries, dirt, later reactions, the precursor's decomposition in the gas and the growth of nuclei are left out, so a ratio of first steps' rates isn't a film's selectivity. This method's transition states missed our check against measurements: r²SCAN+rVV10 put 18 of 19, mostly of small molecules on silicon and metals, lower against the gas than experiments do, and was off by 0.38 eV on average (76% of their mean size, or 3.7 decades in a rate at 250 °C), and rev-vdW-DF2 by 0.30 eV (59%). A second check judged r²SCAN+rVV10's mean errors by pass marks that we fixed beforehand. Its measurements are mostly of small molecules, and its desorptions mostly of weakly bound ones, near 200 K. The 55 free-energy barriers to desorption from metals were 22% off, mostly too high, which passes, but is no better than guessing one value for all (rev-vdW-DF2 was 30% off, mostly too low, and misses). Without Au and Ag r²SCAN+rVV10's error is 32%, which would miss. The 31 on bare oxides and graphite were 18% off, which passes (rev-vdW-DF2 was 29% off, and misses). The 20 prefactors of desorption were 1.5 decades off, mostly too high, which only just passes, but is no better than guessing one value for all. The 16 free-energy barriers to a first reaction on metals were 26% off, mostly too low, which misses (rev-vdW-DF2 was 26% off, mostly too low, and misses). The 14 free-energy barriers to a layer's decomposition on metals were 51% off, mostly too high, which misses, and is no better than guessing one value for all (rev-vdW-DF2 was 50% off, and misses). The worst was four times too high, in a perfect layer that left its fragments no free site, and 3 more layers gave no value. The 10 chances that a precursor reacts at a collision were 4.2 decades off, too high in 8, which misses, and is no better than guessing one value for all (rev-vdW-DF2 was 4.0 decades off, too high in 8, and misses). About half of those references are our estimates from the dose that saturates a face, whereas the calculation is for its best site. The 12 chances that H₂ or CH₄ reacts at a collision with a metal were 1.6 decades off, too high in 12, which passes (rev-vdW-DF2 was 1.0 decades off, too high in 10, and passes). The 43 full layers' densities were 27% off, which misses. On metals the outcome was right for 42 of 43 molecules that react on heating, and 18 of 27 that leave whole, which misses. Another 5 of its slowest cases hadn't ended. No rate was checked for a precursor of Mo, Ru or Hf, on a native oxide, or for any precursor on a layer. The aminated cristobalite slab isn't in its lowest form. The values here count from the slab as it was prepared, unless they say otherwise. We didn't test whether a state has taken a lower form.", "definitions": "Energies are electronic ones, in eV, with no zero-point term. A binding energy, a top and a reaction energy count from the surface and the molecule apart, and are negative where they lie lower. A reaction's top is its highest saddle, or what stands in for one, and its products may lie higher still. Its barrier is that top above the whole molecule's bound state, as it's given. No barrier was searched between that state and the gas or a path's start, so the desorption barrier is taken as the binding's size. A reaction's values are those of the site where its path was followed, and its product may lie lower at another. A table of the fastest reaction's rates takes each method's own fastest at each temperature. But on a layer each reaction's way in from the gas was followed too, and gives the top where it's the harder step. A layer's loss counts from the intact layer, with any co-reactant apart. It's that of one of the better-held molecules, so a weaker one may go sooner, and the last ones later. A method that has no value for it is given r²SCAN+rVV10's in the fates. Those and the uptakes are a freshly dosed layer's, before any co-reactant. A star marks what is bound to the surface, and ·H a molecule or ligand that has taken up a hydrogen.", "rates": {"about": "Rates are by transition-state theory, from each named method's energies on r²SCAN+rVV10's structures, with a value for each temperature. The spread is the range of the methods' logarithms. rev-vdW-DF2 and optB88-vdW are close kin, so their agreement shows little. Gases are ideal, with their translation, rigid rotation, symmetry number and spin. Calculated vibrations are r²SCAN+rVV10's harmonic ones, of the whole molecule and of the surface's light atoms that it engages. A small imaginary one counts as real, and any under 50 cm⁻¹ is raised to that. Vibrations from the clean face are r²SCAN+rVV10's harmonic ones for the same sort of state without the inhibitor, so they leave out any entropy that crowding takes. Estimated vibrations come from a rule of ours, which turns a gas's rigid motions into soft vibrations and is fitted to calculated ones, so their prefactors are only typical ones. On 919 calculated states, most of them outside that fit, it misses the free energy's thermal part by 12% on average (about 13-fold in a rate at 280 °C), and by far more with bulky ligands, so it's shifted to match a like calculated state where there is one. Every site is taken to cover 0.2 nm², to match the calculated one, to ignore its neighbours and to trap each molecule that strikes it while it's empty. Desorption follows from that by detailed balance. “At once” marks a constant over kT/h, about 10¹³ s⁻¹, where this theory fails and no spread is given. A reaction's rate is how fast an unreacted site is converted for good, if that were its only reaction. A product can fall back until its by-product leaves, or until a further step uses it up, which is assumed to take a second. Only the time that a site spends unreacted is counted, so a rate can exceed that step's. A layer's group that leaves as a molecule counts as lost only once it's in the gas. An H atom that splits off an arriving molecule on a metal is assumed not to return. The rate includes the wait for a molecule, so it can't exceed the collisions, and methods that all reach that limit may still differ on the barrier. Tunnelling, other conformers and a weakly bound molecule's free gliding are left out, so the spread isn't the whole error. These are single steps on an ideal face, and not rates of growth.", "celsius": [150, 250, 350], "pressures_Pa": {"precursor": 10, "inhibitor": 100, "co-reactant": 100}}, "surfaces": {"Cu(111)": {"is": "bare Cu(111)", "work_function_eV": {"r²SCAN+rVV10": 4.93}}, "aminated cristobalite": {"is": "α-cristobalite SiO₂(101) with 4.9 NH₂ per nm²", "note": "Its top sheet keeps the crystal's tilts. In r²SCAN+rVV10 another pattern of tilts is lower, by 9 meV for each NH₂.", "slab's_band_edges_from_the_vacuum_eV": {"r²SCAN+rVV10": {"highest_filled": -5.94, "lowest_empty": -0.5}, "HSE06-D3(BJ)": {"lowest_empty": -0.61}}}}, "precursor_on_the_clean_surfaces": {"Cu(111)": {"cell": "0.88 nm², 64 atoms before the gas, 4×4 k-points and 510 eV", "whole_molecule": {"held_by": "4 bonds between its Hf and the face's Cu and 3 bonds between its Cl and the face's Cu", "shortest_distances_Å": {"its Hf to the face's Cu": 2.51, "its Cl to the face's Cu": 2.43}, "its_most_stretched_bond": "Hf–Cl, by 8%", "bader_charge_of_the_bound_molecule_e": -0.3, "binding_energy_eV": {"r²SCAN+rVV10": -1.24, "rev-vdW-DF2": -0.72, "optB88-vdW": -0.78, "spread": "0.52 eV (42%)"}, "vibrations": "calculated", "desorption": {"log10_prefactor_per_second_at_250_C": 16.5, "log10_rate_constant_per_second": {"r²SCAN+rVV10": [3.0, 7.4], "rev-vdW-DF2": [9.2, 10.6, 11.6], "optB88-vdW": [8.5, 10.1, 11.1]}}}, "fastest_reaction_by_r²SCAN+rVV10_at_250_C": {"equation": "HfCl₄ → HfCl₃* + Cl*", "doubts": ["Some of these results are doubtful; see the notes after them."], "sort": "scission of its Hf–Cl bond", "lengths_at_its_top_Å": {"Hf–Cl, parting": 2.95}, "bader_charge_of_the_gas's_atoms_at_its_end_e": -0.21, "reaction_energy_eV": {"r²SCAN+rVV10": -1.19, "rev-vdW-DF2": -0.71, "optB88-vdW": -0.77, "spread": "0.48 eV (40%)"}, "vibrations": "calculated", "log10_prefactor_per_second_at_250_C": 12.8, "notes_on_the_results": {"doubts": ["By r²SCAN+rVV10 at 250 °C its product mostly falls back, so its rate rests on the assumed further step, and would be higher if that is quicker, as when its parts move apart on the metal or one of them desorbs."]}}}, "aminated cristobalite": {"cell": "1.63 nm², 120 atoms before the gas, 1×1 k-points and 540 eV", "whole_molecule": {"held_by": "1 bond between its Hf and the face's N, 1 bond between its Hf and the face's O and 1 hydrogen bond between its Cl and the face's H", "shortest_distances_Å": {"its Hf to the face's N": 2.34, "its Hf to the face's O": 2.57, "its Cl to the face's H": 2.59}, "its_most_stretched_bond": "Hf–Cl, by 4%", "bader_charge_of_the_bound_molecule_e": -0.12, "binding_energy_eV": {"r²SCAN+rVV10": -1.72, "rev-vdW-DF2": -1.43, "optB88-vdW": -1.67, "HSE06-D3(BJ)": -1.81, "ωB97M-V": -1.85, "spread": "0.42 eV (24%)"}, "vibrations": "calculated", "desorption": {"log10_prefactor_per_second_at_250_C": 17.6, "log10_rate_constant_per_second": {"r²SCAN+rVV10": [-1.6, 2.1, 4.6], "rev-vdW-DF2": [1.9, 5.0, 7.0], "optB88-vdW": [-1.0, 2.6, 5.0], "HSE06-D3(BJ)": [-2.6, 1.3, 3.9], "ωB97M-V": [-3.0, 0.9, 3.6], "spread": [4.1, 3.4]}}}, "fastest_reaction_by_r²SCAN+rVV10_at_250_C": {"equation": "N–H* + HfCl₄ → N–HfCl₃* + HCl", "sort": "exchange of its Cl with the face's N–H", "lengths_at_its_top_Å": {"N–H, parting": 1.41, "Hf–Cl, parting": 3.99, "Hf–N, forming": 2.2}, "reaction_energy_with_the_by_product_in_the_gas_eV": {"r²SCAN+rVV10": -0.28, "rev-vdW-DF2": -0.07, "optB88-vdW": -0.21, "HSE06-D3(BJ)": -0.38, "ωB97M-V": -0.44, "spread": "0.37 eV (132%)"}, "desorption_barrier_of_the_by_product_eV": {"r²SCAN+rVV10": 0.31, "rev-vdW-DF2": 0.28, "HSE06-D3(BJ)": 0.32, "ωB97M-V": 0.27}, "vibrations": "calculated", "log10_prefactor_per_second_at_250_C": 11.6}}}, "inhibitor_on_the_clean_surfaces": {"Cu(111)": {"cell": "0.88 nm², 64 atoms before the gas, 4×4 k-points and 510 eV", "whole_molecule": {"held_by": "1 bond between its S and the face's Cu", "shortest_distances_Å": {"its S to the face's Cu": 2.34}, "bader_charge_of_the_bound_molecule_e": 0.05, "binding_energy_eV": {"r²SCAN+rVV10": -1.14, "rev-vdW-DF2": -0.9, "optB88-vdW": -1.0, "spread": "0.24 eV (21%)"}, "vibrations": "calculated", "desorption": {"log10_prefactor_per_second_at_250_C": 17.3, "log10_rate_constant_per_second": {"r²SCAN+rVV10": [4.6, 7.0, 8.7], "rev-vdW-DF2": [7.4, 9.3, 10.6], "optB88-vdW": [6.3, 8.4, 9.9], "spread": [2.8, 2.3, 1.9]}}}, "fastest_reaction_by_r²SCAN+rVV10_at_250_C": {"equation": "BuSH → SBu* + H*, by S–H scission", "doubts": ["Some of these results are doubtful; see the notes after them."], "sort": "scission of its S–H bond", "lengths_at_its_top_Å": {"S–H, parting": 1.67}, "bader_charge_of_the_gas's_atoms_at_its_end_e": -0.68, "reaction_energy_eV": {"r²SCAN+rVV10": -1.89, "rev-vdW-DF2": -1.42, "optB88-vdW": -1.44, "spread": "0.47 eV (25%)"}, "vibrations": "calculated", "log10_prefactor_per_second_at_250_C": 13.1, "notes_on_the_results": {"doubts": ["Its reaction energy is that of a lower form of the product, to which no way was calculated."]}}, "other_reactions": [{"equation": "BuSH → SH* + C₄H₉*", "doubts": ["Some of these results are doubtful; see the notes after them."], "r²SCAN+rVV10": {"reaction_energy_eV": -1.34}, "notes_on_the_results": {"doubts": ["At 250 °C its product mostly falls back.", "Its reaction energy is that of a lower form of the product, to which no way was calculated."]}}]}, "aminated cristobalite": {"cell": "1.63 nm², 120 atoms before the gas, 1×1 k-points and 540 eV", "whole_molecule": {"held_by": "1 hydrogen bond between its S and the face's H", "shortest_distances_Å": {"its S to the face's H": 2.66}, "bader_charge_of_the_bound_molecule_e": 0.01, "binding_energy_eV": {"r²SCAN+rVV10": -0.66, "rev-vdW-DF2": -0.59, "optB88-vdW": -0.8, "HSE06-D3(BJ)": -0.72, "ωB97M-V": -0.69, "spread": "0.21 eV (32%)"}, "vibrations": "calculated", "desorption": {"log10_prefactor_per_second_at_250_C": 17.1, "log10_rate_constant_per_second": {"r²SCAN+rVV10": [10.6, 11.8, 12.7], "rev-vdW-DF2": [11.3, 12.5, "at once"], "optB88-vdW": [8.8, 10.4, 11.5], "HSE06-D3(BJ)": [9.8, 11.2, 12.1], "ωB97M-V": [10.2, 11.5, 12.4], "spread": [2.5, 2.1, null]}}}, "fastest_reaction_by_r²SCAN+rVV10_at_250_C": {"equation": "NH₂* + BuSH → SBu* + NH₃", "sort": "condensation of its S–H with the face's N–H group", "lengths_at_its_top_Å": {"S–H, parting": 2.12, "H–N, forming": 1.05, "Si–S, forming": 3.01}, "vibrations": "calculated", "log10_prefactor_per_second_at_250_C": 10.8}, "other_reactions": [{"equation": "BuSH → SBu* + H*, by S–H scission, opening one of the face's Si–O bonds", "r²SCAN+rVV10": {"reaction_energy_eV": 1.14}, "notes_on_the_results": {"doubts": ["At 250 °C its product mostly falls back."]}}]}}, "inhibitor_layers": {"Cu(111)": {"form": "a layer of C₄H₉S from BuSH, held by S–Cu bonds (BuSH → C₄H₉S* + ½ H₂)", "molecules_in_the_cell": 9, "molecules_per_nm2": 6.1, "height_Å": 7.9, "bonds_to_the_face": {"S–Cu": {"for_each_molecule": 3.0, "mean_Å": 2.31}}, "share_of_the_face_hidden_from_above": 0.97, "widest_opening_from_above_Å": 0.4, "widest_opening_with_one_missing_Å": 2.2, "energy_of_adding_the_first_eV": {"r²SCAN+rVV10": -1.59, "rev-vdW-DF2": -1.2, "optB88-vdW": -1.23, "spread": "0.39 eV (25%)"}, "loss_by_heat": {"equation": "C₄H₉S* → C₄H₉* + S*", "doubts": ["Some of these results are doubtful; see the notes after them."], "reaction_energy_eV": {"r²SCAN+rVV10": 1.39, "rev-vdW-DF2": 1.29, "optB88-vdW": 1.25, "spread": "0.14 eV (10%)"}, "vibrations": "calculated and estimated", "log10_rate_of_crossing_its_top_per_molecule_per_second": {"r²SCAN+rVV10": [-5.1, -1.6, 0.7], "rev-vdW-DF2": [-3.7, -0.5, 1.7], "optB88-vdW": [-3.4, -0.3, 1.9], "spread": [1.7, 1.3, 1.2]}, "notes_on_the_results": {"doubts": ["By r²SCAN+rVV10 at 250 °C its product mostly falls back, so its rate of crossing is an upper limit on its decomposing by this path.", "In C₄H₉S* → C₄H₉* + S* nothing was followed to the gas. Its products lie where the path ended, which may be far above their lowest places. So the molecule may decompose nearly as fast as it crosses that top."]}}, "loss_by_H₂O": {"equation": "C₄H₉S* + H₂O → BuSH + OH*", "doubts": ["Some of these results are doubtful; see the notes after them."], "reaction_energy_with_the_by_product_in_the_gas_eV": {"r²SCAN+rVV10": 1.75, "rev-vdW-DF2": 1.65, "optB88-vdW": 1.76, "spread": "0.11 eV (6%)"}, "the_same_with_the_product_settled_to_a_lower_form_which_the_rates_do_not_use_eV": {"r²SCAN+rVV10": 1.51, "rev-vdW-DF2": 1.42, "optB88-vdW": 1.52, "spread": "0.10 eV (7%)"}, "vibrations": "calculated", "notes_on_the_results": {"doubts": ["A stretch of its way has no located saddle, and a higher one may lie there.", "This is of H₂O's binding. No bound state of the whole molecule was found."]}}}, "aminated cristobalite": {"form": "a layer of C₄H₉S from BuSH, held by S–Si bonds, in place of some of the face's NH₂ (BuSH + NH₂* → C₄H₉S* + NH₃)", "molecules_in_the_cell": 8, "height_Å": 5.2, "bonds_to_the_face": {"S–Si": {"for_each_molecule": 1.0, "mean_Å": 2.11}}, "share_of_the_face_hidden_from_above": 1.0, "widest_opening_from_above_Å": 0.5, "widest_opening_with_one_missing_Å": 2.6, "energy_of_adding_the_first_eV": {"r²SCAN+rVV10": -0.2, "rev-vdW-DF2": -0.19, "optB88-vdW": -0.32, "HSE06-D3(BJ)": -0.3, "ωB97M-V": -0.21, "spread": "0.13 eV (65%)"}, "notes_on_the_results": {"doubts": ["By r²SCAN+rVV10 this form wouldn't be taken up in 100 s at 100 Pa and then stay for a second, between 100 and 300 °C, so the layer may not form."]}}}, "precursor_on_a_full_layer": {"Cu(111)": {"note": "These take the layer as given, though r²SCAN+rVV10 doesn't show it to stay at 350 °C.", "cell": "1.48 nm², with 234 atoms in the slab and its layer, 2×2 k-points and a cutoff of 510 eV", "whole_molecule": {"held_by": "no bond or hydrogen bond, going by distances", "shortest_distances_Å": {"its Hf to an inhibitor's H": 2.91}, "height_of_its_Hf_above_the_undisturbed_layer's_highest_heavy_atom_Å": 3.7, "bader_charge_of_the_bound_molecule_e": -0.02, "binding_energy_eV": {"r²SCAN+rVV10": -0.3, "rev-vdW-DF2": -0.29, "optB88-vdW": -0.44, "spread": "0.15 eV (50%)"}, "vibrations": "estimated", "desorption": {"log10_rate_constant_per_second": {"r²SCAN+rVV10": ["at once", "at once", "at once"], "rev-vdW-DF2": ["at once", "at once", "at once"], "optB88-vdW": [12.5, "at once", "at once"]}}}, "fastest_reaction_by_r²SCAN+rVV10_at_250_C": {"equation": "HfCl₄ → HfCl₃* + Cl*", "doubts": ["Its way in between the inhibitors wasn't followed all the way from the gas, and may have a higher point.", "Some of these results are doubtful; see the notes after them."], "sort": "scission of its Hf–Cl bond", "lengths_at_its_top_Å": {"Hf–Cl, parting": 3.44}, "vibrations": "from the clean face and estimated", "log10_prefactor_per_second_at_250_C": 12.7, "notes_on_the_results": {"doubts": ["Its product is a neutral HfC₄H₉SCl₃ with no bond to the face or the layer, which could desorb. That wasn't calculated, so its rate isn't that of anything's staying, and leaves out any escape before that product falls back.", "The search moved inhibitors by up to 2.3 Å across the face, and the energies include that. No barrier to those moves was calculated, so the layer may block more than this shows.", "Other bonds changed too, or an inhibitor was pushed up, and the energies include that."]}}}, "aminated cristobalite": "It wasn't calculated, since this layer isn't shown to stay at any of these temperatures, by any of the methods."}, "precursor_on_a_layer_with_one_molecule_missing": {"Cu(111)": {"note": "These take the layer as given, though r²SCAN+rVV10 doesn't show it to stay at 350 °C.", "cell": "1.48 nm², with 220 atoms in the slab and its layer, 2×2 k-points and a cutoff of 510 eV", "not_searched": ["The products of scission of its Hf–Cl bond didn't keep their bonds as DFT relaxed them."], "whole_molecule": {"held_by": "no bond or hydrogen bond, going by distances", "shortest_distances_Å": {"its Hf to an inhibitor's H": 3.04}, "height_of_its_Hf_above_the_undisturbed_layer's_highest_heavy_atom_Å": 1.5, "bader_charge_of_the_bound_molecule_e": 0.01, "binding_energy_eV": {"r²SCAN+rVV10": -0.52, "rev-vdW-DF2": -0.45, "optB88-vdW": -0.69, "spread": "0.24 eV (46%)"}, "vibrations": "estimated", "desorption": {"log10_prefactor_per_second_at_250_C": 16.5, "log10_rate_constant_per_second": {"r²SCAN+rVV10": [11.6, 12.6, "at once"], "rev-vdW-DF2": [12.4, "at once", "at once"], "optB88-vdW": [9.6, 10.9, 11.8], "spread": [2.8, null, null]}}}}, "aminated cristobalite": "It wasn't calculated, since this layer isn't shown to stay at any of these temperatures, by any of the methods."}, "comparison": {"about": "These are calculated steps on ideal slabs, and no forecast of whether or where a film grows, even where the methods agree. A rule that we built on such steps called 22 of 50 published cases of selective deposition rightly (44%), where always saying “no selectivity” gets 25. What follows comes from the same states as the rates above. The precursor's uptake is how often an empty site gains it for at least a second. Where the bound molecule stays that long, every collision is assumed to count, less any that a calculated saddle before that state turns back. Otherwise it's the collisions times the chance of its likeliest reaction that leaves its central atom there. It has a range where a product can fall back or carry that atom off, or where the whole molecule, if it ignored its neighbours, would fill most sites but leaves within a second, as the further step that uses that state up takes a second or no time. Where r²SCAN+rVV10 has a by-product leave within that second, its calculated exit is the further step, and gives no range. By our own criterion the inhibitor stays where a lone molecule takes the layer's form within 100 s at 100 Pa, and then can't return to the gas within a second. A form that loses an H to a metal, or an acidic one to a bare metallic nitride's N or a metal's adsorbed O (whose hop to the metal is assumed), stays instead unless it's over 0.2 eV uphill in free energy, with that H adsorbed or gone as H₂ at 0.1 Pa, and always where we lack the H's energy. The layer is then taken to be complete, unless heat removes one of its molecules, or takes one over the top of a scission on a metal (other than a β hydrogen's), within a second, which may only thin it, and the precursor then has no rate. Nor has it where a form that wouldn't last crosses such a top, or loses one of two fragments other than H, sooner than it returns to the gas. Otherwise, where no form stays the surface is taken to be clean, though a few molecules may still break there, and where only another form does, whose layer wasn't calculated, the precursor has no rate. A layer is full by our own cut-off on what a further molecule gains, and a missing molecule's site is as it was before the inhibitor came. Further bonds, cross-links and reactions of a molecule's leftover ligands are left out, and only a few sorts of loss were searched. A form that has given off a by-product is assumed not to return, though on a hydroxylated oxide it might, by taking a neighbouring OH's proton.", "the_inhibitor's_fate": {"Cu(111)": {"r²SCAN+rVV10": ["stays", "stays", "may decompose"], "rev-vdW-DF2": ["stays", "stays", "may decompose"], "optB88-vdW": ["stays", "stays", "thins or decomposes"]}, "aminated cristobalite": {"r²SCAN+rVV10": ["reacts too slowly to stay", "reacts too slowly to stay", "reacts too slowly to stay"], "rev-vdW-DF2": ["reacts too slowly to stay", "reacts too slowly to stay", "reacts too slowly to stay"], "optB88-vdW": ["reacts too slowly to stay", "reacts too slowly to stay", "reacts too slowly to stay"], "HSE06-D3(BJ)": ["reacts too slowly to stay", "reacts too slowly to stay", "reacts too slowly to stay"], "ωB97M-V": ["reacts too slowly to stay", "reacts too slowly to stay", "reacts too slowly to stay"]}}, "log10_of_the_precursor's_uptake_on_Cu(111)_over_that_on_aminated cristobalite": {"without the inhibitor": {"r²SCAN+rVV10": ["-3.0 to 0.0", "-4.8 to 0.7", "-5.7 to 1.5"], "rev-vdW-DF2": ["-8.8 to 2.4", "-7.1 to 3.0", "-7.6 to 3.4"], "optB88-vdW": ["-8.1 to 0.0", "-9.6 to 1.3", "-8.5 to 2.0"], "spread": [5.8, 4.8, 2.8]}}, "at_250_C": {"the inhibitor": "By r²SCAN+rVV10, on Cu(111) the inhibitor stays, and on aminated cristobalite it reacts too slowly to stay. On Cu(111) heat breaks up a better-held molecule of the layer in very roughly 10^2 s (C₄H₉S* → C₄H₉* + S*, +1.4 eV), though its fragments lie so high, where its path ended, that they would nearly always rejoin. What that leaves can differ from the calculated gap.", "without the inhibitor": "By r²SCAN+rVV10, on Cu(111) the precursor is taken up by reacting (HfCl₄ → HfCl₃* + Cl*), at about 10^-1 s⁻¹, or at about 10^4 s⁻¹ if that product, which can fall back, is used up at once. On aminated cristobalite the precursor is taken up by reacting (N–H* + HfCl₄ → N–HfCl₃* + HCl), at about 10^3 s⁻¹. On aminated cristobalite that uptake is an empty site's, but most sites hold the whole molecule, and so react at about 10^1 s⁻¹. Its calculated uptake is left undecided between the two by all 3 methods."}}, "run_times": {"about": "Measured hours of all the calculations that this pair draws on, most of which other records share. A card is a GPU.", "programs": ["dft", "dft", "PET-MAD-S 1.6.0", "dft-python", "simple-dftd3 1.7"], "r²SCAN+rVV10": {"core_hours": 1126.62}, "rev-vdW-DF2": {"core_hours": 180.78}, "optB88-vdW": {"core_hours": 183.53}, "HSE06-D3(BJ)": {"core_hours": 45.56}, "ωB97M-V": {"core_hours": 124.13}, "searches, and other runs": {"core_hours": 873.72, "card_hours": 0.21}}}